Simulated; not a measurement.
{"formula": "CsKMg2As2", "space_group": "P4mm", "property": "refractive index and optical absorption", "method": {"name": "r²SCAN+rVV10 by independent particles, moved to HSE06's gap, without excitons, local fields, phonons or spin–orbit coupling", "program": "dft", "known_error": "In our tests on 54 crystals with direct gaps over 1.2 eV, it missed the refractive index measured below the gap by 3% on average, while Abbe numbers were about a quarter too high, and absorption near the edge was often only half the measured."}, "notes": ["The onsets share the error of HSE06's gap. In our tests on 150 semiconductors to which it gave 1 to 4 eV, HSE06 missed the measured gap by 0.3 eV on average, and was up to about 1 eV too narrow in ionic ones.", "The remaining notes are on the crystal's structure and ground state.", "The gap in r²SCAN+rVV10 is typically 20 to 30% too narrow, by our tests."], "caution": "Some of these results are doubtful; see the notes after them.", "values": {"refractive_index_at_long_wavelengths": 2.55, "electronic_permittivity": 6.52, "refractive_index_at_589_nm": 2.94, "refractive_index_at_589_nm_by_polarisation": {"across c": 2.96, "along c": 2.89}, "birefringence_at_long_wavelengths": 0.021, "birefringence_at_589_nm": 0.069, "abbe_number": null, "onset_of_direct_absorption_at_1_per_μm_eV": 1.95, "onset_above_band_gap_eV": 0.14, "onset_of_direct_absorption_at_10_per_μm_eV": 2.9, "direct_absorption_at_589_nm_per_μm": 2.1, "efficiency_of_an_ideal_solar_cell_0.5_μm_thick_by_direct_absorption_percent": 21.1}, "structure": {"cell": {"a": 4.569, "c": 8.274}, "sites": [["Cs", "1a", 0, 0, 0], ["K", "1b", 0.5, 0.5, 0.2941], ["Mg", "2c", 0.5, 0, 0.6277], ["As", "1a", 0, 0, 0.4487], ["As", "1b", 0.5, 0.5, 0.8019]], "relaxed_in": "r²SCAN+rVV10", "starting_structure": "a calculated one from the Open Quantum Materials Database"}, "ground_state": {"method": "r²SCAN+rVV10", "program": "dft", "energy_above_hull_meV_per_atom": 16, "magnetic_order": "none"}, "notes_on_the_results": {"notes": ["Every transition is moved up by 0.22 eV, which makes the least direct gap 1.90 eV, as in HSE06. The band gap in HSE06 is 1.81 eV, and without phonons nothing is absorbed between the two.", "The transition across r²SCAN+rVV10's least direct gap, at Γ, is allowed: its Kane energy 2|p|²/m is 5.09 eV, as a mean over polarisations (7.6 across c and 0.00 along c). That is summed over the 2 transitions within about 0.03 eV of the lowest.", "Some polarisation reaches 1 per μm at 1.93 eV, and at 2.38 eV all of them do, a spread of 0.45 eV. By axis, it is first reached at 1.93 eV across c and 2.38 eV along c.", "Up to 9 eV, the mean ε₂, smoothed by 0.1 eV, has peaks of 10 at 3.8 eV and 13 at 4.7 eV.", "Light of 589 nm lies above the direct gap, so the index there is the real part of a complex one, which we haven't tested and which can change fast with the wavelength. The mean index rises by 0.2454 from 656 to 486 nm, for an Abbe number of 7.9, which doesn't count, since the crystal absorbs at or near those wavelengths.", "Sunlight (AM1.5G) offers 19.3 mA/cm² above the band gap of 1.81 eV, of which a film 500 nm thick on a mirror, with no reflection at its front, absorbs 15.2 by direct transitions. With only the radiative loss of a perfect absorber with that gap, a film's efficiency would be 21.1%.", "Spin–orbit coupling, which is left out, narrows the band gap by 0.10 eV, and may move the onsets by as much."]}, "run_times": {"this_property": ["HSE06 single point with band energies (6 atoms, 75 k-points, bands at 4 k-points): 10 s on 16 vCPUs (AMD EPYC).", "r²SCAN+rVV10 single point with independent-particle optics (6 atoms, 100 k-points, 50-point k-mesh for the optics, 66 bands, k·p interpolation between the k-points): 36 s on 4 vCPUs (Intel Xeon).", "r²SCAN+rVV10 single point with independent-particle optics (6 atoms, 100 k-points, 1 k-point for the optics, 12 empty bands): 17 s on 4 vCPUs (Intel Xeon).", "Together these used 6.2 vCPU-minutes."]}}